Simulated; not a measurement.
{"formula": "Th2Fe2In", "space_group": "Cmmm", "property": "orbital make-up of the electronic states", "method": {"name": "r²SCAN, with Löwdin's projections of the states", "program": "our DFT code", "known_error": "In our tests on 61 crystals, our DFT code and VASP agreed within 0.05 eV on a centre and 1 point on a share nine times in ten, but another choice of orbitals often changes a share by 10 to 60% of itself, and typically moves a centre by 0.1 eV, or by 0.3 for an early metal's d and 0.7 for a metal's p."}, "notes": ["Our DFT code projects the states on free atoms' orbitals, made orthogonal by Löwdin's method, and our own script averages over energy, so counts and shares are approximate.", "A shell's centre is the mean energy of the middle 80% of its filled states, over all its element's atoms, and its marks are the means around their 10% and 90% points. Its count includes its share of the bonds, so a formally empty shell has one too.", "Energies are from the Fermi level, and states are counted down to −12 eV, or −17 for Th 6d, In 5s and In 5p. A shell may have gaps between its marks, so its centre is a mean and needn't be a level. Weight in a distant band can pull a mark far out, and the centre too.", "Densities of states are of both spins, and are converged to about 5%, except beside narrow peaks and in dips. Those at the Fermi level are averaged over about 0.1 eV, so beside a steep edge they take in its tail.", "The rest of the states lies in shells that aren't named, such as most elements' outer s, or in no orbital, as between the atoms. Most metals' empty p shells aren't projected on, so their neighbours' counts and shares take in part of that weight.", "The d shell of Th is wide enough to take in part of the neighbours' states, so its weight in the filled states and at the Fermi level can be too high.", "The f shell of Th is empty in the free atom, so its count is mixed in from other states, and its weight in the filled states and at the Fermi level depends much on the projection.", "These states are calculated without spin–orbit coupling, which would split In 5p, Th 5f and Th 6d.", "The remaining notes are on the crystal's structure and ground state.", "r²SCAN puts the magnetic metals Cr, Fe and Co too low in energy beside many of their compounds, so one that has been made can seem unstable, most of all where that element is among its competing phases.", "r²SCAN can give a metal moments that are too large, or that the real one lacks, and can choose the wrong order."], "caution": "The crystal's structure or ground state is in some doubt; see the notes after the results.", "values": {"filled_shells": {"Th 6d": {"electrons_per_atom": 3.0, "centre_eV": -2.12, "lower_mark_eV": -4.6, "upper_mark_eV": -0.4}, "Th 5f": {"electrons_per_atom": 0.5, "centre_eV": -1.37, "lower_mark_eV": -3.4, "upper_mark_eV": -0.2}, "Fe 3d": {"electrons_per_atom": 6.7, "centre_eV": -2.44, "lower_mark_eV": -3.8, "upper_mark_eV": -0.8}, "In 5s": {"electrons_per_atom": 1.2, "centre_eV": -5.51, "lower_mark_eV": -6.7, "upper_mark_eV": -2.4}, "In 5p": {"electrons_per_atom": 2.1, "centre_eV": -1.8, "lower_mark_eV": -4.2, "upper_mark_eV": -0.3}}, "states_at_the_fermi_level_per_eV_per_atom": 0.83, "mean_states_per_eV_per_atom_in_ranges_from_the_fermi_level": {"−1.5 to 0 eV": 1.08, "−0.3 to 0 eV": 0.82, "0 to 0.3 eV": 0.86, "0 to 1.5 eV": 1.06}, "shares_at_the_fermi_level_percent": {"Th 6d": 35, "Fe 3d": 30, "In 5p": 13, "Th 5f": 11, "In 5s": 1, "the rest": 10}, "states_at_the_fermi_level_per_eV_per_atom_of_its_element": {"Th 6d": 0.72, "Th 5f": 0.22, "Fe 3d": 0.62, "In 5s": 0.036, "In 5p": 0.55}}, "structure": {"cell": {"a": 4.131, "b": 14.284, "c": 3.937}, "sites": [["Th", "4i", 0, 0.1381, 0], ["Fe", "4j", 0, 0.2946, 0.5], ["In", "2c", 0.5, 0, 0.5]], "relaxed_in": "r²SCAN", "starting_structure": "a calculated one from the Open Quantum Materials Database"}, "ground_state": {"method": "r²SCAN", "program": "our DFT code", "energy_above_hull_meV_per_atom": 57, "magnetic_order": "antiferromagnetic"}, "notes_on_the_results": {"notes": ["Within 1.5 eV of the Fermi level the density of states, per eV and atom and averaged over about 0.1 eV, is highest (1.31) at −0.85 eV. Within 1.5 eV of the Fermi level it is lowest (0.77) at −0.30 eV.", "The remaining notes are on the crystal's structure and ground state.", "In its magnetic order, a distortion shifts atoms by up to 0.03 Å, which is averaged out in the structure that is given."]}, "run_times": {"this_property": ["Our DFT code, r²SCAN single point with density of states (20 atoms, 243 k-points, 1,445-point k-mesh for the density of states, spin-polarised): 7.3 min on 16 vCPUs (Intel Xeon)."]}}